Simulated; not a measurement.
{"film": "amorphous In₂O₃ (in cells of 150 atoms)", "defect": "one H in an oxygen vacancy", "series": "Single H atoms in oxygen vacancies in amorphous In₂O₃ (in cells of 150 atoms), from site to site", "method": "Plane-wave PAW DFT in our DFT code, at the one k-point (¼, ¼, ¼) and at the film's own fixed lattice. r²SCAN found the structures, with the middle of a smooth cutoff at 330 eV in the searches and then at 540 eV. HSE06, DD-PBE0 and HISS are single points at those structures, at 510 eV. DD-PBE0 has 1/ε∞ = 0.238 of exact exchange, by the film's calculated ε∞, and HISS is a double range-separated hybrid. An even number of electrons was relaxed without spin, and then tested for a lower magnetic state in r²SCAN, but in the hybrids only at saddles with a narrow gap. \"HSE06, relaxed\" is no single point, but has each structure converged again in HSE06. At each charge DFT relaxed starting structures about the site, and for a full shell that stayed there a learned potential proposed more. The lowest form at the site was taken, which needn't be the lowest in the cell. Where hops were searched, it then settled, step by step, into any lower minimum that it reaches with its electrons kept, either over less than 0.2 eV or, if that minimum is no hop away, by a way no higher than its lowest hop. Values are for the settled form unless they say otherwise. Only forms with the H on metal were searched, and a hydroxyl beside trapped electrons may lie lower, as one did by 1.1 eV in r²SCAN in a cell of amorphous SnO₂. Further electrons count as the defect's if a metal within 4.2 Å of the H has a good share of them, so their trap may be a new bond beside it. Some starts at −1 moved metals, an O or the H by 1 to 3 Å to make room for one, and how fast such a form arises is unknown. The learned potential followed up only the first round of those starts, and only where that gave a new or lower form. A formation energy has the Fermi level at the conduction edge, counts O from ½O₂ and H from ½H₂ at rest, and has Kumagai and Oba's correction for a charge's images. A level (q/q′) is the Fermi level at which those charges tie. Levels are counted from the same method's conduction edge in the perfect cell, with its atoms at rest, so a negative one is in the gap and a positive one in the band. That edge is at Γ, from a 2×2×2 mesh. Electrons that spread over more than a quarter of the atoms are the band's, and give no value. Atoms' shares and charges, lengths and harmonic wavenumbers are r²SCAN's. A free energy adds the ideal gas and three modes for each atom that comes or goes, and no other change in the film's vibrations or edges. To see whether the glass itself had relaxed, each full shell's form was undone, with any missing O put back in the best of up to 25 holes. A form one hop away wasn't, and may include such a gain. It's the end of one of the lowest few hops, and others may end lower. A metal counts as bonded to O and to H within 2.65 and 2.45 Å for In. A bond to O is broken or made if it passes that by 0.15 Å on both sides. Coordinates are in Å from the O, the vacant site, the H or the middle of two H.", "film's_making": "The film is modelled by 6 cubic and periodic cells of 150 atoms, with no surface and no hydrogen of their own. They're fully oxidised (In at +3), so no cation dopes them, and they have no carriers. A learned potential cooled each from a melt, at 30 K/ps from 1,900 to 700 K, at no pressure. 6 more of this film's cells were dropped for beginning to crystallise. r²SCAN relaxed the cells to zero pressure, though a cube keeps a shear stress, mostly of 1 to 2 GPa, and aged them: it put a vacancy (neutral, and +2) or a proton at each O, or a hydride beside each metal atom, relaxed, undid that and relaxed again, and kept forms that were over 0.04 eV lower with no O–O or metal–metal bond. A wider search can still find lower ones. A sputtered or ALD film isn't made so, and its structure may differ.", "known_errors": "A random sample of defects was repeated, across some tens of amorphous oxides of In or Sn with various other cations. At the same structures, 34 r²SCAN levels differed in VASP by 0.03 eV, and 70 formation energies by 0.05 (root mean squares; 2 and 4% of the gap). From each method's conduction edge, 136 levels lay on average 0.53 eV higher in r²SCAN than in the RPA with G₀W₀'s edge, and 0.38 higher in HSE06 (20 and 14% of G₀W₀'s gap). DD-PBE0's and HISS's differed from the RPA's by 2 and 4% of it (root mean squares), though their gaps are 19 and 23% wider. None of those was a one-electron level, or that of a hydroxyl's own search. The following tests are of the same methods in amorphous In–Ga–Zn oxides, and not in this film. At 34 sites r²SCAN's search was repeated with twice the effort and another seed. Of their 60 forms, 49 kept their energy within 0.05 eV. Seven came out lower, by up to 0.4 eV (about 30% of r²SCAN's gap), and four higher, by up to 0.75. Forms in five compositions were relaxed again in cells eight times as large, in r²SCAN at the lower cutoff and with no new search. Some bare vacancies then gave their electrons to the band, and fell by 0.4 to 1.5 eV (30% of r²SCAN's gap or more), so the small cell can hold forms that a film wouldn't. They were all three neutral ones whose filled level lay within 0.3 eV of the conduction edge, three of 13 from there to 0.7, and seven of nine at +1 within 0.6, but none of 13 deeper forms. With electrons kept at the defect, 39 levels moved by 0.05 eV (root mean square; 4% of that gap), and 81 formation energies by 0.06, but 20 others, in which more than five atoms move over 0.5 Å, by 0.18 (15%). Those tests were made before starts that rearrange the film were added at −1. With about twice the starts, that form's energy then stayed within 0.05 eV at 11 of 16 sites, fell at two, by up to 0.7 eV (about half of r²SCAN's gap), and rose at three, by up to 0.5. In cells eight times as large, 20 forms with two electrons trapped beside one H were relaxed again too. Five of the nine whose filled level lay over r²SCAN's conduction edge or within 0.3 eV of it gave them to the band, but none of 11 deeper ones. With their electrons kept, their levels moved by 0.05 eV (root mean square; 3% of r²SCAN's gap).", "lab_check": "Nothing that this method gives for defects in this film has been checked against measurements. Against six measured amorphous oxides with Sn or Mg, HSE06's gaps were on average 31% too narrow, and HISS's and DD-PBE0's 12 and 15% off (root mean squares). What follows is of the same method in oxides of In, Ga and Zn alone. We found no measured thermodynamic level or formation energy of this defect in an amorphous film, so those and their trends with composition are unchecked. In crystalline ZnO, r²SCAN makes H on an O site a shallow donor, as is observed. Five of hydrogen's harmonic wavenumbers in crystalline ZnO and In₂O₃ were 5.3% from measured ones in r²SCAN (root mean square, with the stretches' anharmonicity taken out), which just misses our bar of 5%. This defect's two were 8% low and 5% high. HSE06's gap of amorphous InGaZnO₄ is 21% under measured ones, and DD-PBE0's and HISS's are 8 to 9% over.", "cell": {"atoms": "In60 O90", "side_Å": 12.55, "film's_density_g/cm³": 7.01}, "site": "cell 3, site 71 (In3), an O that was chosen at random, apart from its cell's others", "that_O_in_the_perfect_film": {"its_metals_(and_how_many_O_each_has)": "In at 2.10 Å (5 O), In at 2.12 Å (5 O), In at 2.17 Å (5 O)", "Bader_charge_e": -1.27, "electron's_potential_energy_over_the_mean_at_O_eV": 0.07, "atoms_within_3.5_Å_xyz": "O 0.00 0.00 0.00; In -2.08 -0.24 0.21; In 1.02 -1.86 0.08; In 0.84 1.73 1.00; O -0.16 2.50 -0.69; In -0.55 1.12 -2.38; O 1.00 -1.57 2.26; O -2.12 -0.37 -2.04; O -0.22 -2.57 -1.48; O 2.66 -1.26 -1.06; O -2.01 -1.11 2.14; O -0.33 1.37 2.83; O 2.92 1.38 0.73; O -2.91 1.62 0.56; O 0.88 -0.13 -3.26"}, "cell's_gap_eV": {"r²SCAN": 1.03, "HSE06": 1.96, "DD-PBE0": 2.54, "HISS": 2.91, "HSE06, relaxed": 2.03}, "calculated_static_permittivity_in_the_correction": 16.6, "charges": [{"charge": "+1", "starting_structures": "28", "hydrogen_is": "H on metal", "hydrogen": [{"nearest_O_Å": 2.688, "its_metals": "In at 1.83 Å (4 O), In at 2.01 Å (4 O)", "Bader_charge_e": -0.43}], "from_the_chosen_site_Å": 0.46, "film's_change": {"furthest_move": "In by 0.78 Å", "move_over_0.5_Å": "3 In and 2 O", "bonds_broken": "2 In–O", "bonds_made": "5 In–O"}, "atoms_within_3.5_Å_xyz": "H 0.00 0.00 0.00; In -1.82 0.19 0.07; In 1.16 -1.64 -0.02; O 1.16 -1.20 2.11; O -0.07 -2.19 -1.64; O -0.12 2.59 -0.92; O -1.85 -0.45 2.07; O -2.01 0.07 -2.12; In 1.12 2.70 0.80; O 2.77 -0.95 -1.10; O -0.05 1.89 2.52; In -0.60 1.46 -2.99; O -3.03 -1.56 -0.16; O -2.83 2.00 0.39", "H's_wavenumbers_cm⁻¹": [1460, 801, 690], "formation_energy_eV": {"r²SCAN": 1.94, "HSE06": 1.95, "DD-PBE0": 2.2, "HISS": 2.64, "HSE06, relaxed": 1.99}, "of_which_the_images'_correction_in_r²SCAN_eV": 0.08, "a_lower_form_one_hop_away": {"hop": "from H on metal to a hydroxyl", "barrier_in_r²SCAN_eV": 1.19, "formation_energy_eV": {"r²SCAN": 1.76, "HSE06": 1.67, "DD-PBE0": 1.92, "HISS": 2.52, "HSE06, relaxed": 1.69}}, "to_add_for_a_free_energy_eV": {"note": "Those two gases can't be in equilibrium together. In H₂, water sets a far lower potential for O, which wasn't calculated."}}, {"charge": "0", "starting_structures": "3, of which 2 gave electrons to the conduction band", "hydrogen_is": "H on metal", "hydrogen": [{"nearest_O_Å": 2.613, "its_metals": "In at 1.83 Å (4 O), In at 1.92 Å (5 O)", "Bader_charge_e": -0.43}], "trapped_electrons": {"of_the_highest_filled_level": "In with 4 O has 22% (and gains 0.38 e), In with 5 O has 5% (and gains 0.13 e)", "closest_of_those_metals": "In–In at 3.44 Å, against 3.42 in the perfect film"}, "from_the_chosen_site_Å": 0.75, "film's_change": {"furthest_move": "O by 2.99 Å", "move_over_0.5_Å": "9 O and 1 In", "bonds_broken": "9 In–O", "bonds_made": "11 In–O"}, "trapped_electrons'_Kohn–Sham_level_eV": {"r²SCAN": 0.32, "HSE06": 0.02, "DD-PBE0": -0.52, "HISS": -0.37, "HSE06, relaxed": -0.1}, "formation_energy_eV": {"r²SCAN": 5.22, "HSE06": 5.09, "DD-PBE0": 5.11, "HISS": 5.5, "HSE06, relaxed": 5.1}}, {"charge": "−1", "starting_structures": "96, of which 85 gave electrons to the conduction band and 1 trapped their charge elsewhere in the film", "hydrogen_is": "H on metal", "hydrogen": [{"nearest_O_Å": 2.597, "its_metals": "In at 1.83 Å (4 O), In at 1.88 Å (5 O)", "Bader_charge_e": -0.44}], "trapped_electrons": {"of_the_highest_filled_level": "In with 4 O has 22% (and gains 0.68 e), In with 5 O has 8% (and gains 0.25 e), In with 5 O has 6% (and gains 0.17 e)", "closest_of_those_metals": "In–In at 3.20 Å, against 3.42 in the perfect film"}, "from_the_chosen_site_Å": 0.78, "film's_change": {"furthest_move": "O by 3.06 Å", "move_over_0.5_Å": "8 O and 4 In", "bonds_broken": "10 In–O", "bonds_made": "11 In–O"}, "atoms_within_3.5_Å_xyz": "H 0.00 0.00 0.00; In 1.22 -1.37 0.07; In -1.75 0.67 0.20; O 0.11 -2.01 -1.64; O -0.59 2.54 0.67; O 1.26 -0.81 2.26; O -1.72 -0.13 2.15; O -1.85 0.37 -2.01; O 1.12 2.30 -1.55; O 2.86 -0.64 -1.01; In 1.52 2.68 0.57; O -2.91 -1.20 -0.09; In -1.94 -1.84 -1.89; In -0.42 1.68 -2.96", "H's_wavenumbers_cm⁻¹": [1706, 707, 644], "trapped_electrons'_Kohn–Sham_level_eV": {"r²SCAN": 0.25, "HSE06": -0.1, "DD-PBE0": -0.65, "HISS": -0.46, "HSE06, relaxed": -0.16}, "formation_energy_eV": {"r²SCAN": 5.67, "HSE06": 5.44, "DD-PBE0": 5.19, "HISS": 5.64, "HSE06, relaxed": 5.38}, "of_which_the_images'_correction_in_r²SCAN_eV": 0.06, "to_add_for_a_free_energy_eV": {"note": "Those two gases can't be in equilibrium together. In H₂, water sets a far lower potential for O, which wasn't calculated."}}], "level_(+1/−1)_from_the_conduction_edge_eV": {"r²SCAN": 1.86, "HSE06": 1.75, "DD-PBE0": 1.49, "HISS": 1.5, "HSE06, relaxed": 1.7}, "that_level_with_the_lower_forms_one_hop_away_eV": {"r²SCAN": 1.95, "HSE06": 1.89, "DD-PBE0": 1.63, "HISS": 1.56, "HSE06, relaxed": 1.84}, "stable_charge_at_the_conduction_edge,_before_any_hop": {"r²SCAN": "+1", "HSE06": "+1", "DD-PBE0": "+1", "HISS": "+1", "HSE06, relaxed": "+1"}, "those_methods_agree_on_it": true, "formation_energy_of_this_site's_vacancy_with_no_H,_before_any_settling_elsewhere,_by_charge_eV": {"+2": {"r²SCAN": 1.37, "HSE06": 1.41, "DD-PBE0": 1.93, "HISS": 2.48, "HSE06, relaxed": 1.47}, "0": {"r²SCAN": 2.88, "HSE06": 2.76, "DD-PBE0": 2.78, "HISS": 3.4, "HSE06, relaxed": 2.74}}, "energy_of_filling_it_from_H₂,_for_each_H,_with_electrons_at_the_conduction_edge_eV": {"from charge 0 to +1": {"r²SCAN": -0.95, "HSE06": -0.81, "DD-PBE0": -0.58, "HISS": -0.77, "HSE06, relaxed": -0.75}, "from charge +2 to +1": {"r²SCAN": 0.57, "HSE06": 0.54, "DD-PBE0": 0.27, "HISS": 0.16, "HSE06, relaxed": 0.51}}, "notes": ["At charge 0, in r²SCAN, HSE06, DD-PBE0, HISS and relaxed HSE06, the highest filled level lies over the conduction edge or within 0.6 eV of it, so in a larger cell the band may take its electrons.", "At charge −1, in r²SCAN, HSE06 and relaxed HSE06, the highest filled level lies over the conduction edge or within 0.3 eV of it, so in a larger cell the band may take its electrons.", "At charge −1, the film doesn't go back once the defect is undone, but in r²SCAN stays 0.57 eV over where it began."], "note_on_the_runs": "A run of rough relaxations has up to four, with the time of all and the steps of the longest.", "run_times": ["rough r²SCAN relaxations of a search, in our DFT code, 59 runs (150 atoms): 38 to 1,889 s each on 4 vCPUs (AMD EPYC, AMD EPYC 9755, Intel Xeon).", "relaxations with a learned potential, and not DFT (150 atoms): 5 s on one shared H100.", "r²SCAN relaxation and single point, in our DFT code, 6 runs (150 atoms): 126 to 759 s each on 8 vCPUs (AMD EPYC, AMD EPYC 9755, Intel Xeon).", "single points in HSE06, DD-PBE0, HISS, with the search for lower states, in our DFT code (150 atoms): 674 s on 16 vCPUs (AMD EPYC).", "HSE06 relaxation and single point, in our DFT code (150 atoms): 411 s on 16 vCPUs (AMD EPYC).", "r²SCAN force constants by finite differences, in our DFT code, 3 runs (150 atoms): 160 to 272 s each on 8 vCPUs (AMD EPYC 9755, Intel Xeon).", "single points in HSE06, DD-PBE0, HISS, with the search for lower states, in our DFT code, 3 runs (150 atoms): 41 to 78 s each on one H100.", "HSE06 relaxation and single point, in our DFT code, 3 runs (150 atoms): 18 to 39 s each on one H100.", "the molecule O₂ in each method, in our DFT code (2 atoms): 202 s on 8 vCPUs (AMD EPYC).", "the molecule H₂ in each method, in our DFT code (2 atoms): 105 s on 8 vCPUs (AMD EPYC).", "single points in r²SCAN, HSE06, DD-PBE0, HISS, with the search for lower states, in our DFT code (150 atoms): 2,017 s on 32 vCPUs (AMD EPYC).", "single points in HSE06, with the search for lower states, in our DFT code (150 atoms): 684 s on 32 vCPUs (AMD EPYC)."]}